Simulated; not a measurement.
{"formula": "GeSi3", "space_group": "P-4m2", "property": "vacancy", "of": {"defect": "Ge vacancy", "charge": 0}, "method": {"name": "r²SCAN supercell, relaxed in a fixed cell", "program": "dft", "known_error": "In 25 pure metals the vacancy's energy was 0.3 eV from the measured one on average and up to 1.1 eV off, and five vacancies other than O's in compounds with a gap were 0.2 to 1.1 eV too low; no alloy or metallic compound was checked, and of magnetic compounds only two oxides, whose O vacancies were 0.3 and 0.9 eV too high."}, "notes": ["It is in a supercell of 64 atoms that repeats every 11.0 Å.", "Only the neutral defect was calculated, though in a crystal with a gap a charged one may cost less."], "caution": "Some of these results are doubtful; see the notes after them.", "values": {"formation_energy_with_its_atom_put_in_its_element_eV": 3.99, "the_same_with_no_atom_moved_eV": 4.28, "element_as": "Ge (space group Fd-3m)", "change_of_net_moment_muB": 0.0}, "structure": {"cell": {"a": 3.885, "c": 5.493}, "sites": [["Ge", "1a", 0, 0, 0], ["Si", "1c", 0.5, 0.5, 0.5], ["Si", "2g", 0, 0.5, 0.2549]], "relaxed_in": "r²SCAN", "starting_structure": "an ordered model of a disordered alloy, made by putting other elements into a structure from the Materials Project or the Crystallography Open Database and relaxing it with the learned potential PET-OMat"}, "ground_state": {"method": "r²SCAN", "program": "dft", "energy_above_hull_meV_per_atom": 8, "magnetic_order": "none"}, "notes_on_the_results": {"notes": ["Relaxing moves the nearest atoms: 4 Si by 0.27 Å inwards on average. The distances that shorten by 0.4 Å or more, to under 3.6 Å, are 2 Si–Si from 3.88 to 3.13 Å.", "The crystal's gap in r²SCAN is 0.55 eV, and the vacancy leaves 2.0 empty states in it, about 0.4 eV above the valence band (from −0.6 to 0.6 eV in this cell). Its filled levels lie in the valence band or near it, so any electrons that it frees lie that low, which doesn't rule out a deep donor.", "A learned potential (PET-OMat) gave DFT its first guess, and found no other low minimum by pushing the atoms around this vacancy. From the undistorted crystal, DFT reached the same energy.", "The crystal lies above a mixture that has elemental Ge, so Ge's chemical potential in it may be above the element's, which would raise the energy by as much.", "The remaining notes are on the crystal's structure and ground state.", "At its size, the gap in r²SCAN is typically 20 to 40% too narrow, by our tests, and can be under half the real one."]}, "run_times": {"this_property": ["The learned potential PET-OMat, relaxations of a supercell with a vacancy (63 atoms, 1 defect position): 34 s on 16 vCPUs (AMD EPYC).", "r²SCAN relaxation in a fixed cell, 3 runs (16 k-points): from 23 s (63 atoms, 5 steps) to 43 s (63 atoms, 10 steps) on 16 vCPUs (AMD EPYC), summing to 92 s.", "r²SCAN single point, 6 runs (63 atoms): from 16 s (16 k-points) to 42 s (16 k-points, spin-polarised) on 16 vCPUs (AMD EPYC), summing to 3.2 min.", "r²SCAN single point, 2 runs (4 atoms): 5 s (256 k-points) and 6 s (512 k-points) on 4 vCPUs (AMD EPYC).", "Together these used 86 vCPU-minutes.", "Its runs, timed or not, include those on the perfect crystal, but not any shared ones behind its element's energy."]}}